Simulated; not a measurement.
{"formula": "Ba2PdZrSe5", "space_group": "Cmc2_1", "property": "plasma frequency and Fermi velocity", "method": {"name": "r²SCAN+rVV10", "program": "The DFT code and BoltzTraP2 26.3.1", "known_error": "In our tests on 28 metals, its plasma frequencies missed the measured ones by 13% in the median and were mostly too high, most of all in the magnets Fe and FeSn, at 1.7 and 2.6 times the measured."}, "notes": ["BoltzTraP2 interpolated the bands from 564 irreducible k-points. The sums over the Fermi surface are at 300 K, without spin–orbit coupling. The plasma frequency is Drude's, unscreened. All electrons are taken to have one mean free path λ, which isn't calculated. Correlations that make electrons heavier are left out."], "caution": "Some of these results are doubtful; see the notes after them.", "structure": {"cell": {"a": 4.049, "b": 18.323, "c": 13.088}, "sites": [["Ba", "4a", 0, 0.1199, 0], ["Ba", "4a", 0, 0.1277, 0.3591], ["Pd", "4a", 0, 0.4374, 0.1058], ["Zr", "4a", 0, 0.186, 0.6852], ["Se", "4a", 0, 0.036, 0.7088], ["Se", "4a", 0, 0.3062, 0.326], ["Se", "4a", 0, 0.3054, 0.0423], ["Se", "4a", 0, 0.332, 0.6787], ["Se", "4a", 0, 0.4948, 0.9333]], "relaxed_in": "r²SCAN+rVV10", "starting_structure": "a calculated one from the Alexandria database"}, "values": {"plasma_frequency_eV": 1.61, "rms_fermi_velocity_1e5_m_per_s": 2.78, "resistivity_times_mean_free_path_1e-16_ohm_m2": 54.5, "lowest_plasma_frequency_eV": 0.52, "highest_plasma_frequency_eV": 2.63, "resistivity_times_mean_free_path_along_best_axis_1e-16_ohm_m2": 20.5, "resistivity_times_mean_free_path_along_worst_axis_1e-16_ohm_m2": 481}, "ground_state": {"method": "r²SCAN+rVV10", "program": "dft", "energy_above_hull_meV_per_atom": 121, "magnetic_order": "none"}, "notes_on_the_results": {"notes": ["The plasma frequency is 2.63 eV along a, 0.75 along c and 0.52 along b, with a root mean square of 1.61. On their own k-mesh, these sums have 0.35 states per eV and atom at the Fermi level.", "The resistivity times λ is 20.5 × 10⁻¹⁶ Ω m² along a, 242 along c and 481 along b, with a harmonic mean of 54.5.", "Its free electrons move almost only along one direction. Such a metal often opens a gap by a Peierls distortion, which needs a larger cell or less symmetry than the relaxation allows."]}, "run_times": {"this_property": ["r²SCAN+rVV10 single point with band energies, 7 runs (18 atoms, 120 k-points): from 12 s (bands at 44 k-points) to 5.1 min (bands at 320 k-points) on 16 vCPUs, summing to 19 min.", "BoltzTraP2, band interpolation and Boltzmann transport, 4 runs (18 atoms, 6 bands): from 2 s (102 irreducible k-points) to 4 s (564 irreducible k-points) on 4 vCPUs (AMD EPYC), summing to 12 s.", "Together these used 5.1 vCPU-hours."]}}